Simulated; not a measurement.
{"formula": "Rb2LiDyBr6", "space_group": "Fm-3m", "property": "Seebeck coefficient against doping and temperature", "of": {"carriers": "holes"}, "method": {"name": "Boltzmann equation at a constant relaxation time, on HSE06's bands without spin–orbit coupling, as our own script fitted them to its levels and r²SCAN's", "program": "Our DFT code and BoltzTraP2 26.3.1", "known_error": "In our only tests with gaps over 1 eV in r²SCAN, on three oxides and TiCoSb, whose gaps reach 2.2 eV, it fell short of all 14 measured coefficients, typically by a third. Those tests were with spin–orbit coupling."}, "notes": ["BoltzTraP2 interpolated the bands from 59 k-points that symmetry leaves distinct, and misses further points near the edges by about 2 meV.", "Each mass is that of one parabolic band with as many holes and the same conductivity or Seebeck coefficient.", "While one sign of carrier conducts, the coefficient depends on how the relaxation time changes with energy, and not on its length. The second set of values has scattering in proportion to the density of states, which in doped crystals missed measurements by more, nearly always falling short, and sometimes had the wrong sign.", "Doping only moves the Fermi level in the static crystal's bands, which is crude at 10²¹ per cm³. Phonon drag and polarons are left out, and whether the crystal can be so doped or so heated isn't calculated.", "The remaining notes are on the crystal's structure and ground state.", "Dy is calculated as trivalent, with its 4f electrons held in the core, so their moment and levels are left out. Its PAW file is pslibrary's, regenerated with an added f projector that was set by agreement with VASP.", "The gap in r²SCAN+rVV10 is usually too narrow, but the 4f levels that are left out, above all Pr's and Tb's, can really lie inside a wide gap, and make the real one narrower still."], "caution": "Some of these results are doubtful; see the notes after them.", "values": {"net_doping_per_cm3": [1e+18, 1e+19, 1e+20, 1e+21], "seebeck_coefficient_microvolt_per_K": {"300 K": [702, 504, 306, 115], "600 K": [764, 566, 368, 171], "900 K": [800, 602, 403, 206]}, "seebeck_coefficient_with_scattering_by_density_of_states_microvolt_per_K": {"300 K": [684, 486, 290, 107], "600 K": [750, 552, 354, 158], "900 K": [780, 581, 383, 183]}, "conductivity_over_relaxation_time_1e18_per_ohm_m_s": {"300 K": [0.02, 0.2, 1.9, 18], "600 K": [0.018, 0.18, 1.8, 17], "900 K": [0.016, 0.16, 1.6, 16]}, "fermi_level_below_the_valence_band_top_eV": {"300 K": [-0.15, -0.09, -0.03, 0.05], "600 K": [-0.35, -0.23, -0.11, 0.03], "900 K": [-0.57, -0.39, -0.21, -0.01]}, "conductivity_mass_in_electron_masses": {"300 K": [1.4, 1.4, 1.5, 1.5], "600 K": [1.6, 1.6, 1.6, 1.6], "900 K": [1.7, 1.7, 1.7, 1.8]}, "seebeck_mass_in_electron_masses": {"300 K": [5.0, 5.0, 5.0, 4.3], "600 K": [4.1, 4.1, 4.0, 3.7], "900 K": [3.6, 3.6, 3.6, 3.4]}, "highest_power_factor_over_relaxation_time_1e10_W_per_m_K2_s": {"300 K": 27, "600 K": 51, "900 K": 66}, "doping_at_that_power_factor_per_cm3": {"300 K": 5e+20, "600 K": 1e+21, "900 K": 1e+21}, "seebeck_coefficient_at_that_power_factor_microvolt_per_K": {"300 K": 170, "600 K": 174, "900 K": 206}, "gap_of_these_bands_eV": 5.37}, "structure": {"cell": {"a": 10.848}, "sites": [["Rb", "8c", 0.25, 0.25, 0.25], ["Li", "4a", 0, 0, 0], ["Dy", "4b", 0.5, 0.5, 0.5], ["Br", "24e", 0.246, 0, 0]], "relaxed_in": "r²SCAN+rVV10", "starting_structure": "a measured one from the Crystallography Open Database"}, "ground_state": {"method": "r²SCAN+rVV10", "program": "our DFT code", "energy_above_hull_meV_per_atom": 11, "magnetic_order_without_4f_moments": "none"}, "notes_on_the_results": {"notes": ["The bands are r²SCAN's, corrected by a fit to HSE06's own levels at 51 k-points. Near the edges the fit misses a point that is left out of it by about 1 meV, on average.", "The bands have a gap of 5.37 eV, against a gap of 4.67 eV in r²SCAN. The 4f electrons of Dy are held in the core. That leaves out their moments, which would scatter the carriers, and their levels, which may lie in the gap and trap them.", "Within 0.3 eV of their top, the valence bands have maxima at Γ (one valley, shared by 3 bands).", "These bands leave out spin–orbit coupling, which our DFT code can't give with the PAW files that we made to hold 4f in the core. It would change the coefficient wherever it splits or moves a band's edge, and may well split the holes', which several bands share. In VASP's r²SCAN, the bands have a gap of 4.54 eV with it, and a gap of 4.70 eV without.", "The highest power factor is sought among the dopings of 10¹⁷ to 10²¹ per cm³ that give the coefficient the carriers' own sign, and leave the Fermi level within 0.5 eV of the gap. At 900 K it is still rising at one of those limits.", "The remaining notes are on the crystal's structure and ground state.", "The crystal's relaxation began in space group I4/mmm with 10 atoms in the primitive cell, and ended within 0.03 Å of the higher symmetry of space group Fm-3m."]}, "run_times": {"this_property": ["Our DFT code, r²SCAN single point, 2 runs (10 atoms): 7 s (3×3×3 k-mesh) and 12 s (5×5×5 k-mesh) on 4 vCPUs (Intel Xeon).", "Our DFT code, r²SCAN single point with band energies, 8 runs (10 atoms, 3×3×3 k-mesh): from 7 s (bands at 3 k-points) to 19 s (bands at 20 k-points) on 4 vCPUs (Intel Xeon), summing to 1.7 min.", "Gaussian-process model of a hybrid's correction to the bands, 3 runs: 1 s each on 4 vCPUs (AMD EPYC), summing to 3 s.", "Our DFT code, HSE06 single point with band energies, 2 runs (10 atoms, 16 k-points, light settings): 64 s (bands at 20 k-points) and 1.8 min (bands at 28 k-points) on 16 vCPUs.", "BoltzTraP2, band interpolation and Boltzmann transport (10 atoms, 13 bands, 59 irreducible k-points): 5 s on 4 vCPUs (AMD EPYC).", "BoltzTraP2, band interpolation and search for valleys (10 atoms, 13 bands, 59 irreducible k-points): 3 s on 4 vCPUs (AMD EPYC).", "Together these used 55 vCPU-minutes."]}}